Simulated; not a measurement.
{"formula": "Rb2Ag2ZrSe2S2", "space_group": "C2", "property": "relaxed structure and formation energy", "method": {"name": "r²SCAN+rVV10", "program": "dft"}, "notes": ["A learned potential took the relaxation's first steps, and DFT finished it. No distortion of lower symmetry was looked for, except any that an order of spins or orbitals brings, so the crystal may be unstable against one.", "The hull is built from a list of measured and predicted phases of these elements, in the same method. Most of those were relaxed by a learned potential and then loosely by DFT, which in a few left the potential's cell as it was.", "In our tests the cohesive energies of 22 transition metals missed by 0.4 eV per atom on average, and a compound carries its elements' errors in proportion.", "A label such as Ag1 counts that element's sites, in the structure's order.", "Our list of phases has no other structure of this formula, so none was compared.", "r²SCAN+rVV10 puts Cu's and Ag's filled d levels too high, so such a compound's gap is typically 0.6 to 1.1 eV too narrow, and can close."], "structure": {"cell": {"a": 6.116, "b": 13.592, "c": 6.098, "beta": 91.16}, "sites": [["Rb", "4c", 0.2544, 0, 0.2669], ["Ag", "2a", 0, 0.7403, 0], ["Ag", "2b", 0, 0.2419, 0.5], ["Zr", "2a", 0, 0.244, 0], ["Se", "4c", 0.2421, 0.3551, 0.2399], ["S", "4c", 0.2226, 0.1376, 0.7771]], "relaxed_in": "r²SCAN+rVV10", "before_relaxation": {"source": "a calculated one from the Open Quantum Materials Database", "space_group": "C2", "cell": {"a": 6.232, "b": 13.93, "c": 6.213, "beta": 90.89}, "sites": [["Rb", "4c", 0.2498, 0, 0.2609], ["Ag", "2a", 0, 0.7437, 0], ["Ag", "2b", 0, 0.244, 0.5], ["Zr", "2a", 0, 0.2463, 0], ["Se", "4c", 0.2367, 0.3564, 0.2364], ["S", "4c", 0.2208, 0.1423, 0.7789]]}}, "values": {"formation_energy_eV_per_atom": -1.156, "energy_above_hull_meV_per_atom": 33, "cohesive_energy_eV_per_atom": 3.99, "band_gap_eV": 2.23, "gap_is_direct": false, "least_direct_gap_eV": 2.58, "density_g_per_cm3": 4.59, "volume_Å3_per_atom": 28.16, "magnetic_order": "none", "dimensions_of_bonding": 3, "is_polar": true, "nearest_neighbours_Å": {"Zr–S": 2.42, "Zr–Se": 2.55, "Ag–S": 2.57, "Rb–S": 3.47}, "neighbours": {"Rb": "4 S at 3.47 to 3.72 Å and 4 Se at 3.58 to 3.70 Å [RbS₄Se₄ cube]", "Ag1": "2 S at 2.57 Å, 2 Se at 2.68 Å and 2 Zr at 3.06 Å [AgS₂Se₂ tetrahedron, angles 102 to 115°]", "Ag2": "2 S at 2.57 Å, 2 Se at 2.68 Å and 2 Zr at 3.05 Å [AgS₂Se₂ tetrahedron, angles 103 to 114°]", "Zr": "2 S at 2.42 Å, 2 Se at 2.55 Å and 4 Ag (2 at 3.05 and 2 at 3.06 Å) [ZrS₂Se₂ tetrahedron]", "Se": "1 Zr at 2.55 Å, 2 Ag at 2.68 Å and 4 Rb at 3.58 to 3.70 Å", "S": "1 Zr at 2.42 Å, 2 Ag at 2.57 Å and 4 Rb at 3.47 to 3.72 Å"}, "shortest_distances_of_other_pairs_Å": {"Rb–Ag": 3.92, "Rb–Zr": 4.0}, "lowest_mixture_of_other_formulas": [{"formula": "RbAg3Se2", "space_group": "C2/m", "share_of_atoms": 0.333, "formation_energy_eV_per_atom": -0.509, "structure_is_from": "the Materials Project"}, {"formula": "Rb2ZrSeS2", "space_group": "Cmcm", "share_of_atoms": 0.333, "formation_energy_eV_per_atom": -1.707, "structure_is_by_analogy": true}, {"formula": "RbAgZrS3", "space_group": "P2_1/m", "share_of_atoms": 0.222, "formation_energy_eV_per_atom": -1.392, "structure_is_from": "Alexandria"}, {"formula": "RbAgZrSe3", "space_group": "P2_1/m", "share_of_atoms": 0.111, "formation_energy_eV_per_atom": -1.273, "structure_is_from": "Alexandria"}], "energy_above_that_mixture_meV_per_atom": 33}, "notes_on_the_results": {"notes": ["Through its 2 Se and 2 S, each Ag shares edges with 2 Zr, and corners with 4 Ag (Ag–S/Se–Ag 109 to 113°). Through its 2 Se and 2 S, Zr shares edges with 4 Ag. That count leaves out Rb.", "The formation energy is relative to bcc Rb, fcc Ag, ω-Zr (lower in r²SCAN+rVV10 than its usual form), trigonal Se and orthorhombic S₈.", "No moments survive from a start with parallel spins.", "The band gap is indirect, from the zone-boundary point k = (0.5, 0.5, −0.5) to Γ. The least direct gap lies at the zone-boundary point k = (0, 0, 0.5). Here k is in the reciprocal axes of the conventional cell."], "on_the_method": {"known_error": "On compounds with a large volume per atom in our tests, it missed measured formation enthalpies by 0.06 eV per atom and volumes by 1.7% on average. Its competing phases and elements may have used any of our builds. Put on one zero, their energies agreed within 0.13 meV per atom in nine of ten, but about one magnetic run in fifty ended in another state."}}, "run_times": {"relaxation_and_ground_state": ["The learned potential PET-MAD, first guess at the structure, which DFT may not use (9 atoms): 11 s on 4 vCPUs (Intel Xeon).", "r²SCAN+rVV10 single point, 2 runs (9 atoms): 20 s (32 k-points, spin-polarised) and 36 s (144 k-points) on 4 vCPUs (Intel Xeon).", "r²SCAN+rVV10 relaxation (9 atoms, 32 k-points, 5 steps): 33 s on 4 vCPUs (Intel Xeon).", "r²SCAN+rVV10 single point with band energies (9 atoms, 36 k-points, bands at 91 k-points): 20 s on 16 vCPUs (Intel Xeon).", "r²SCAN+rVV10 single point with band energies (9 atoms, 36 k-points, bands at 42 k-points): 50 s on 4 vCPUs (Intel Xeon).", "Together these used 15 vCPU-minutes."]}}